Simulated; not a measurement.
{"material": "amorphous SiO₂/largely crystalline HfO₂ with an oxide layer of 75% Sc and 25% Zr", "family": "dipole layers between amorphous silica and largely crystalline hafnia", "design": {"dopant": "Sc", "codopant": "Zr", "share": 25}, "added_cations_1e14_per_cm2": {"Sc": 5.44, "Zr": 1.81}, "method": "Learned potentials made this structure. NEP89 quenched the two films, and PET-MAD relaxed them, and then, with every mass set to 25 u, melted the middle of the stack at 5000 K, held it at 3200 K for 4.5 ps, cooled it to 1400 K in 9 ps and then to 100 K, and relaxed it. r²SCAN at 500 eV (PAW, Γ point, dipole correction) then relaxed it for up to 12 steps, towards 0.12 eV/Å. Atoms tagged 0 stayed where the potentials put them, and those tagged 2 moved as one body. The undoped stacks' and crystalline oxides' values were calculated beforehand in the DFT code, with the same PAW files. A threshold shift is the vacuum step of a blank, which is the same stack with a layer of HfO₂, less this stack's.", "check_against_measurements": "This method missed its check: for six elements, differences between mean shifts were 0.32 V off, where 0.25 was allowed and predicting no change gives 0.44. That supports a large change's direction, and not its size. The other quantities are unchecked. Measured with Sc alone, in other stacks: −0.05 V for a whole film of its oxide, with fixed charge taken out (Adachi et al., ECS Transactions 11(4), 157, 2007). No measured shift was compared for Zr.", "limits": "There is no silicon channel, gate metal or fixed charge, and the layer was put at the interface by hand. The potentials have no explicit long-range electrostatics. PET-MAD's energies favour large dipoles more than r²SCAN's do, so it probably exaggerates differences between layers. The slab's free faces can set its gap. The melt's height is fixed by an assumed volume for each oxide, which the added thickness mostly repeats.", "note": "This is one small glass. Its step scatters from glass to glass by 0.6 to 1.2 V, depending on the layer, so only the mean of many is a prediction. A state's shares are as the DFT code divides it among the atoms, and another division would give other shares.", "zero_of_the_shifts": "The blank only adds HfO₂ to HfO₂, which should shift nothing, yet its vacuum step lies 0.26 ± 0.05 V from that of the stack with no layer, for an unknown cause. So the zero of these shifts is unsure by about that much, and those from the blank were mostly more negative than the measured ones. This layer's mean shift is negative from the blank and positive from the stack with no layer, so the calculation doesn't show which way it moves a threshold.", "threshold_shift_of_all_cells_V": {"mean": -0.124, "standard_error": 0.065, "cells": 127, "mean_from_the_stack_with_no_layer": 0.14}, "r2SCAN": {"vacuum_step_hafnia_less_silica_eV": 0.159, "slab_gap_eV": 3.544, "highest_filled_state_shares": {"O": 0.96, "Si": 0.0, "Hf": 0.04, "Zr": 0.0, "Sc": 0.0}, "lowest_empty_state_shares": {"O": 0.32, "Si": 0.04, "Hf": 0.07, "Zr": 0.02, "Sc": 0.55}, "threshold_shift_V": -1.767, "largest_force_left_eV_per_angstrom": 0.079, "dopants": {"Sc": {"effective_coordination_number": 5.06, "oxygen_bond_angstrom": 2.086, "share_of_its_oxygens_on_Si": 0.35, "share_of_its_oxygens_on_Hf": 0.73}, "Zr": {"effective_coordination_number": 5.41, "oxygen_bond_angstrom": 2.077, "share_of_its_oxygens_on_Si": 0.5, "share_of_its_oxygens_on_Hf": 0.5}}, "Si_O_Si_bridges": 41, "oxygens_on_one_Si": 14, "O_O_bonds": 0}, "structure_from_the_learned_potentials": {"cell_angstrom": [10.5, 10.5, 29.0], "elements": "O O O Si O Si O Si O O O Si Si O Si O Si O O Si O O O Si Si O O O Si Si O Si O Si O Si O Si O Si O O Si O Si O O O O Si O O O O O O O O O O Si O Si O Si O O O O O Si O Hf Hf O Hf O O O O O O Hf O Hf Hf O Hf O Hf O O O O O Hf Hf Hf O O Hf O Hf O O O O Hf Hf O O O Hf O O O Hf O O Hf O O O Hf O O O O O O Hf O Hf O O O Hf O O Hf O O Hf O O O O O Zr Sc Sc O O O O Sc O Zr O Sc Sc Sc O O O", "tags": "111010011010001111101001000000111001010101100100101101010011110010001110222112122122121111221112111212121121212122121122212221212111212212121221111111111111111111111", "positions_angstrom": [[2.545, 5.745, 10.057], [7.467, 1.093, 13.559], [4.554, 0.551, 10.006], [3.048, 6.274, 8.606], [6.369, 8.375, 9.976], [3.704, 4.766, 6.14], [3.866, 1.414, 7.651], [8.822, 9.36, 16.505], [2.726, 1.233, 11.8], [5.513, 8.206, 5.526], [5.163, 2.008, 13.336], [8.765, 9.824, 6.459], [5.03, 0.634, 8.468], [2.208, 0.648, 5.702], [3.387, 10.489, 11.011], [6.35, 8.234, 12.657], [5.655, 7.202, 9.16], [8.556, 8.63, 11.533], [8.897, 1.844, 9.88], [8.962, 6.721, 6.65], [5.818, 5.87, 10.101], [8.94, 5.704, 7.929], [10.147, 10.12, 5.614], [2.313, 5.371, 11.617], [7.987, 1.631, 8.445], [7.657, 6.452, 5.679], [0.04, 3.918, 9.087], [5.44, 9.821, 7.576], [5.764, 9.775, 5.969], [8.961, 4.293, 8.726], [3.96, 9.442, 12.079], [7.012, 8.988, 11.321], [0.957, 1.433, 9.154], [3.611, 1.467, 6.051], [2.461, 5.691, 5.538], [6.952, 6.836, 13.367], [8.666, 0.412, 7.648], [8.963, 0.632, 14.033], [1.766, 6.825, 7.784], [1.036, 10.311, 9.247], [6.324, 6.992, 7.723], [8.063, 4.473, 10.053], [1.978, 2.584, 12.288], [6.371, 1.542, 8.518], [6.106, 6.777, 6.118], [9.787, 0.219, 12.704], [8.414, 3.063, 7.796], [5.112, 5.533, 5.715], [2.36, 9.786, 9.997], [1.471, 6.856, 6.175], [5.477, 6.16, 13.707], [10.334, 9.828, 10.206], [4.819, 0.511, 5.374], [1.681, 2.689, 13.864], [8.879, 8.308, 7.055], [2.974, 3.867, 11.893], [3.632, 4.993, 7.761], [3.628, 3.132, 5.728], [5.049, 9.175, 14.872], [6.769, 0.045, 11.253], [9.975, 9.386, 11.736], [7.618, 6.013, 12.134], [1.202, 9.896, 6.121], [1.726, 8.403, 5.641], [6.921, 5.082, 11.005], [1.096, 9.805, 7.725], [4.09, 7.516, 8.804], [7.354, 10.024, 5.642], [6.231, 3.866, 11.835], [0.559, 2.667, 11.428], [10.492, 2.47, 9.922], [10.402, 6.494, 5.908], [4.129, 9.396, 23.192], [9.386, 9.392, 23.204], [5.276, 0.644, 23.626], [3.26, 9.423, 19.496], [9.965, 2.422, 18.229], [0.349, 2.392, 21.807], [1.674, 0.496, 19.872], [5.601, 5.895, 21.807], [5.272, 4.146, 23.621], [10.037, 9.129, 19.102], [4.125, 5.893, 23.191], [8.132, 2.392, 21.621], [5.75, 0.524, 14.736], [1.467, 0.644, 22.089], [10.386, 5.874, 14.8], [0.644, 7.591, 18.312], [1.649, 4.15, 19.89], [0.623, 4.235, 18.056], [0.352, 9.393, 21.809], [8.127, 5.895, 21.62], [4.26, 0.781, 19.678], [6.621, 3.874, 15.185], [4.458, 2.591, 17.745], [1.461, 7.642, 22.085], [5.642, 4.276, 17.028], [3.254, 2.6, 19.585], [6.989, 0.459, 19.61], [2.835, 0.648, 23.565], [0.718, 0.69, 18.092], [0.029, 7.638, 23.619], [3.302, 5.911, 19.491], [5.271, 7.644, 23.623], [1.306, 3.911, 16.199], [4.067, 0.964, 15.611], [8.09, 0.644, 23.582], [5.661, 0.966, 18.154], [4.126, 2.393, 23.194], [9.881, 8.107, 16.548], [2.874, 5.89, 21.602], [4.654, 5.846, 17.862], [1.463, 4.142, 22.087], [2.88, 9.404, 21.604], [6.96, 2.946, 17.926], [5.607, 9.396, 21.812], [5.216, 4.027, 13.895], [4.315, 4.207, 19.883], [2.832, 4.145, 23.56], [9.383, 2.389, 23.204], [0.346, 5.89, 21.804], [1.758, 7.659, 19.996], [8.086, 7.644, 23.577], [6.717, 4.144, 22.103], [0.028, 4.14, 23.622], [4.092, 4.001, 15.493], [2.879, 2.391, 21.603], [9.484, 1.909, 14.895], [2.832, 7.646, 23.555], [9.898, 5.947, 18.098], [8.12, 9.315, 19.517], [1.921, 5.955, 18.006], [9.381, 5.89, 23.203], [6.976, 7.762, 19.85], [8.085, 4.143, 23.577], [8.135, 9.401, 21.621], [8.497, 2.287, 16.84], [0.033, 0.641, 23.624], [7.028, 5.904, 17.156], [6.721, 0.645, 22.106], [4.664, 9.635, 17.751], [5.606, 2.394, 21.813], [6.716, 7.645, 22.104], [4.317, 7.7, 19.571], [3.042, 6.512, 12.552], [6.805, 0.926, 16.362], [1.647, 0.608, 16.321], [7.856, 7.014, 14.636], [8.835, 6.139, 16.243], [6.558, 1.818, 11.919], [3.148, 9.672, 16.112], [0.861, 5.383, 12.306], [9.213, 4.103, 16.3], [1.949, 2.415, 18.054], [9.31, 0.256, 17.227], [1.069, 6.98, 13.599], [7.569, 8.847, 17.451], [4.148, 8.001, 13.438], [8.63, 9.804, 14.946], [0.131, 3.866, 14.669], [2.74, 2.445, 16.093], [5.891, 7.448, 18.159], [0.496, 8.416, 12.454], [2.016, 9.127, 17.836], [2.584, 8.191, 14.677]]}, "structure_after_r2SCAN": {"cell_angstrom": [10.5, 10.5, 29.0], "elements": "O O O Si O Si O Si O O O Si Si O Si O Si O O Si O O O Si Si O O O Si Si O Si O Si O Si O Si O Si O O Si O Si O O O O Si O O O O O O O O O O Si O Si O Si O O O O O Si O Hf Hf O Hf O O O O O O Hf O Hf Hf O Hf O Hf O O O O O Hf Hf Hf O O Hf O Hf O O O O Hf Hf O O O Hf O O O Hf O O Hf O O O Hf O O O O O O Hf O Hf O O O Hf O O Hf O O Hf O O O O O Zr Sc Sc O O O O Sc O Zr O Sc Sc Sc O O O", "tags": "111010011010001111101001000000111001010101100100101101010011110010001110222112122122121111221112111212121121212122121122212221212111212212121221111111111111111111111", "positions_angstrom": [[2.487, 5.749, 10.028], [7.361, 1.205, 13.25], [4.594, 0.658, 10.04], [3.048, 6.274, 8.606], [6.416, 8.388, 9.871], [3.704, 4.766, 6.14], [3.866, 1.414, 7.651], [8.829, 9.499, 16.163], [2.646, 1.196, 11.737], [5.513, 8.206, 5.526], [5.068, 2.052, 13.125], [8.765, 9.824, 6.459], [5.03, 0.634, 8.468], [2.208, 0.648, 5.702], [3.394, 10.502, 10.982], [6.358, 8.257, 12.496], [5.654, 7.201, 9.15], [8.61, 8.582, 11.448], [8.908, 1.84, 9.851], [8.962, 6.721, 6.65], [5.81, 5.886, 10.101], [8.94, 5.704, 7.929], [10.147, 10.12, 5.614], [2.3, 5.337, 11.587], [7.987, 1.631, 8.445], [7.657, 6.452, 5.679], [0.04, 3.918, 9.087], [5.44, 9.821, 7.576], [5.764, 9.775, 5.969], [8.961, 4.293, 8.726], [4.013, 9.466, 12.015], [7.087, 9.009, 11.195], [0.98, 1.451, 9.134], [3.611, 1.467, 6.051], [2.461, 5.691, 5.538], [6.963, 6.896, 13.256], [8.666, 0.412, 7.648], [8.865, 0.794, 13.734], [1.766, 6.825, 7.784], [1.078, 10.333, 9.222], [6.324, 6.992, 7.723], [8.061, 4.47, 10.034], [1.957, 2.579, 12.198], [6.371, 1.542, 8.518], [6.106, 6.777, 6.118], [9.764, 0.298, 12.486], [8.414, 3.063, 7.796], [5.112, 5.533, 5.715], [2.446, 9.812, 9.892], [1.471, 6.856, 6.175], [5.519, 6.165, 13.595], [10.373, 9.794, 10.116], [4.819, 0.511, 5.374], [1.67, 2.7, 13.758], [8.879, 8.308, 7.055], [2.95, 3.826, 11.742], [3.632, 4.993, 7.761], [3.628, 3.132, 5.728], [5.064, 9.164, 14.722], [6.916, 0.059, 11.023], [9.993, 9.404, 11.648], [7.666, 6.008, 12.09], [1.202, 9.896, 6.121], [1.726, 8.403, 5.641], [6.929, 5.092, 10.978], [1.096, 9.805, 7.725], [4.09, 7.516, 8.804], [7.354, 10.024, 5.642], [6.23, 3.868, 11.756], [0.514, 2.676, 11.401], [10.482, 2.463, 9.896], [10.402, 6.494, 5.908], [4.273, 9.529, 22.801], [9.53, 9.524, 22.813], [5.42, 0.776, 23.235], [3.36, 9.546, 19.143], [9.904, 2.576, 17.887], [0.493, 2.524, 21.416], [1.782, 0.689, 19.48], [5.745, 6.028, 21.416], [5.416, 4.279, 23.23], [10.161, 9.399, 18.714], [4.269, 6.026, 22.8], [8.276, 2.524, 21.23], [5.712, 0.535, 14.489], [1.611, 0.776, 21.698], [10.28, 6.037, 14.635], [0.694, 7.76, 17.934], [1.788, 4.32, 19.503], [0.589, 4.368, 17.698], [0.496, 9.526, 21.418], [8.271, 6.028, 21.229], [4.338, 0.902, 19.406], [6.652, 3.743, 15.171], [4.376, 2.488, 17.334], [1.605, 7.775, 21.694], [5.447, 4.393, 17.021], [3.244, 2.662, 19.145], [7.095, 0.552, 19.334], [2.979, 0.781, 23.174], [0.619, 0.844, 17.791], [0.173, 7.771, 23.228], [3.292, 6.08, 19.044], [5.415, 7.777, 23.231], [1.282, 4.077, 15.861], [3.96, 0.986, 15.183], [8.234, 0.777, 23.191], [5.729, 1.077, 17.922], [4.27, 2.526, 22.803], [9.952, 8.305, 16.206], [3.018, 6.023, 21.211], [4.537, 6.192, 17.354], [1.607, 4.274, 21.696], [3.024, 9.537, 21.213], [6.88, 2.976, 17.79], [5.751, 9.529, 21.421], [5.323, 4.004, 13.837], [4.441, 4.329, 19.034], [2.976, 4.278, 23.169], [9.527, 2.522, 22.813], [0.49, 6.023, 21.413], [1.823, 7.766, 19.608], [8.23, 7.777, 23.186], [6.861, 4.277, 21.712], [0.172, 4.273, 23.23], [4.079, 4.118, 15.314], [3.023, 2.524, 21.212], [9.368, 2.094, 14.565], [2.976, 7.778, 23.163], [9.888, 6.147, 17.878], [8.219, 9.445, 19.166], [1.883, 6.103, 17.592], [9.525, 6.022, 22.812], [7.068, 7.907, 19.494], [8.229, 4.276, 23.186], [8.279, 9.534, 21.23], [8.351, 2.489, 16.526], [0.177, 0.773, 23.233], [6.974, 5.91, 17.021], [6.865, 0.778, 21.715], [4.755, 9.736, 17.472], [5.75, 2.526, 21.422], [6.86, 7.777, 21.713], [4.386, 7.814, 19.277], [3.048, 6.493, 12.462], [6.74, 1.012, 16.08], [1.568, 0.683, 16.063], [7.801, 7.19, 14.537], [8.758, 6.284, 16.13], [6.307, 1.801, 11.615], [3.132, 9.75, 15.828], [0.884, 5.303, 12.371], [9.205, 4.278, 16.082], [1.869, 2.581, 17.698], [9.214, 0.426, 16.886], [1.072, 7.053, 13.556], [7.632, 8.883, 17.107], [4.178, 7.962, 13.34], [8.544, 9.946, 14.625], [0.073, 4.047, 14.36], [2.656, 2.499, 15.741], [5.889, 7.64, 17.821], [0.56, 8.489, 12.369], [2.138, 9.182, 17.504], [2.589, 8.2, 14.519]]}, "run_times": ["melt and quench of 2 cells with the learned potential PET-MAD, 64 runs (165 atoms): 1,986 to 4,777 s each on 4 vCPUs (AMD EPYC, Intel Xeon).", "r²SCAN relaxation, 128 runs (165 atoms): 116 to 967 s each on 16 vCPUs (AMD EPYC, Intel Xeon).", "HSE06 single point, 4 runs (165 atoms): 430 to 681 s each on 16 vCPUs (AMD EPYC)."]}